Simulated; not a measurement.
{"formula": "LaMg2Al", "space_group": "F-43m", "property": "optical response and colour of a metal", "method": {"name": "r²SCAN", "program": "dft", "known_error": "In our tests on 21 metals, its reflectance near 633 nm missed the measured one by 4 percentage points in the median, but by 19 to 28 in copper, TiN and AuAl₂, and in an earlier test by 38 in VN."}, "notes": ["The spectrum is that of independent particles, without local fields or spin–orbit coupling. The free electrons' damping isn't calculated, but taken as 0.1 eV. The transitions between bands are smeared by 0.1 eV, and their lifetimes, which would smooth peaks and dips, are left out.", "A reflectance is a flat surface's at normal incidence, and the colour is that of its mirror reflection in daylight. They and ε are means over polarisations. The film is free-standing and has that mean ε, and the sunlight is AM1.5G. The sphere is far smaller than the wavelength, and a value for a range is a mean over photon energy.", "r²SCAN misplaces the f levels of La, so the transitions from or to them are unreliable.", "The lowest plasmon is taken as the first energy at which ε₁ rises through zero with an ε₂ under 2, or under 5 if that zero is sharp. The strongest peak of energy loss can lie far higher. Over 8 eV ε₁ often grazes zero, so the plasmon can be many eV wide, and another zero could have counted. Its energy hasn't been tested against measurement."], "values": {"unscreened_plasma_energy_of_free_electrons_eV": 3.44, "lowest_plasmon_eV": 12.11, "interband_onset_eV": null, "reflectance_percent": {"450 nm": 71, "550 nm": 65, "633 nm": 58, "650 nm": 56}, "permittivity_at_633_nm": {"ε1": 14, "ε2": 34}, "interband_ε2": {"0.5 eV": 60, "0.75 eV": 73, "1 eV": 33, "1.25 eV": 16, "1.5 eV": 11, "2 eV": 36, "3 eV": 12, "5 eV": 6.9}, "colour_CIELAB": {"L*": 84, "a*": -2, "b*": -5, "C*": 6}, "sunlight_absorbed_by_an_opaque_piece_percent": 38, "daylight_through_a_10_nm_film_percent": 12, "absorption_of_a_small_sphere_in_water_um2_per_um3": {"400 to 700 nm": 9.6, "700 to 1350 nm": 6.6}, "mean_interband_ε2_from_800_to_2500_nm": 38}, "structure": {"cell": {"a": 7.294}, "sites": [["La", "4a", 0, 0, 0], ["Mg", "4b", 0.5, 0.5, 0.5], ["Mg", "4c", 0.25, 0.25, 0.25], ["Al", "4d", 0.75, 0.75, 0.75]], "relaxed_in": "r²SCAN", "starting_structure": "a calculated one from the Alexandria database"}, "ground_state": {"method": "r²SCAN", "program": "dft", "energy_above_hull_meV_per_atom": 75, "magnetic_order": "none"}, "notes_on_the_results": {"notes": ["The mean ε₁ first rises through zero at 0.47 eV, but with an ε₂ of 69 that is too damped to count as a plasmon. The lowest zero that is sharp, or has little loss, is the plasmon at 12.11 eV.", "Up to 8 eV, the mean ε₂ of the transitions between bands has local peaks of 72 at 0.7 eV, 37 at 2.1 eV and 7.4 at 4.9 eV. It is already over 1 at 0.3 eV, the lowest energy that is looked at, so no onset is given. A clear window, in which it stays under 1 just above the plasmon, is looked for only where the plasmon lies under 5 eV.", "Between 0.5 and 5 eV, a small sphere of it in water absorbs with its most prominent peak at 4.16 eV, where its cross-section for each volume is 111 μm² per μm³ and ε is −3.5 + 4.0i. The sphere's plasmon needs ε₁ near −3.5 and a small ε₂.", "The remaining notes are on the crystal's structure and ground state.", "Another structure of this formula, one from Alexandria in space group Cmcm, lies 32 meV per atom below the crystal."]}, "run_times": {"this_property": ["r²SCAN single point with independent-particle optics (4 atoms, 9×9×9 k-mesh, 58 bands, k·p interpolation between the k-points): 40 s on 4 vCPUs (Intel Xeon)."]}}